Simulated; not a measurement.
{"formula": "PbF2", "space_group": "Fm-3m", "property": "the electronic and static permittivities, Born charges and optical vibrations at Γ", "method": {"name": "the dielectric response, starting from the crystal as relaxed in revPBE", "program": "our DFT code", "run_in": "revPBE", "as_run": ["Our DFT code calculated the response to a field and the vibrations at Γ by perturbation theory in revPBE, for the relaxed crystal."], "by_quantity": ["birefringence: revPBE, of the electrons alone, at long wavelengths; in size", "refractive index: revPBE, of the electrons alone, at long wavelengths"], "in_general": "Perturbation theory gives the electronic permittivity and, except in most magnets, the Born charges. Where it can't take the ground state's functional, another stands in. Harmonic vibrations give the ions' part. Against measurements, r²SCAN's electronic permittivity was typically 5% off (HSE06's 2%), at worst 31% high or 66% low, and the top frequency 3%. Across 120 crystals, r²SCAN's static permittivity was typically 4% off below 20, and 21% above. Our DFT code gives the electrons' response and force constants. A repeat uses VASP. Our own scripts take slopes where runs give only forces or Berry phases, impose symmetry and sum rules, find the modes, and apply Gonze and Lee's formulas."}, "notes": ["Our DFT code calculated the response to a field and the vibrations at Γ by perturbation theory in revPBE, for the relaxed crystal."], "structure": {"cell": {"a": 6.074}, "sites": [["Pb", "4a", 0, 0, 0], ["F", "8c", 0.25, 0.25, 0.25]], "relaxed_in": "revPBE", "starting_structure": "a measured one from the Crystallography Open Database"}, "values": {"electronic_permittivity": 3.22, "static_permittivity": 51.5, "refractive_index": 1.794, "birefringence": 0, "lowest_optical_vibration_at_Γ_in_cm⁻¹": 75, "highest_vibration_at_Γ_without_the_longitudinal_shift_in_cm⁻¹": 227, "highest_vibration_at_Γ_with_the_longitudinal_shift_in_cm⁻¹": 300}, "notes_on_the_results": {"notes": ["Electronic permittivity ε∞, with the ions held: 3.22. Well below the gap and above the vibrations, the mean gives a refractive index of 1.794.", "Born charges in e, as means over directions: Pb +3.15, F −1.57.", "Static permittivity, with the ions free and the cell held: 51.5. The ions' part comes from the vibration at 75 cm⁻¹, whose kinetic energy is 85% F and 15% Pb.", "Optical vibrations at Γ, without the longitudinal shift, in cm⁻¹: 75* (×3), 227 (×3). Those marked * are infrared-active. The lowest one's kinetic energy is 85% F and 15% Pb, and the highest one's 100% F. With the field that a long polar wave brings, the highest frequency in any direction is 300 cm⁻¹, and that vibration's kinetic energy is 85% F and 15% Pb."]}, "run_times": {"this_calculation": ["Our DFT code, revPBE DFPT Γ-point phonons, permittivity and Born charges with their ground state (3 atoms, 6×6×6 k-mesh): 9 s on 4 vCPUs (Intel Xeon)."]}}